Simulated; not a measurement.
{"formula": "Gd2Sc2Ge2C", "space_group": "I4/mmm", "property": "Mössbauer parameters", "of": {"nucleus": "155Gd"}, "method": {"name": "r²SCAN", "program": "dft", "known_error": "In our tests its isomer shifts missed 17 measured ones by 0.02 mm/s on average, of a range of 0.7."}, "notes": ["The parameters are for atoms at rest. Velocities are for the γ ray of 86.5 keV. The coupling is eQVzz, for the ground level's tabulated quadrupole moment Q of +1270 mb (Stone, IAEA, INDC(NDS)-0833, 2021).", "The isomer shift is against a source in SmPd₃, from the density at the nucleus by a straight line that is fitted to the measured shifts of 17 sites. Thirteen of those sites are in closely related silicides, and none is in an oxide. In our tests on three metals, Vzz was 0.4 to 1.6 times the measured one.", "Spin–orbit coupling is left out, which can move the gradients at and beside Gd. In our tests it moved some heavy elements' by next to nothing, and Bi's in Bi₂Se₃ by over half.", "The gradients are those of the magnetic state, whose order, uneven filling of the orbitals or slight distortion can give a site a gradient or an asymmetry that the structure's symmetry forbids.", "The remaining notes are on the crystal's structure and ground state.", "r²SCAN can choose the wrong magnetic order in a metal."], "structure": {"cell": {"a": 4.408, "c": 15.229}, "sites": [["Gd", "4e", 0, 0, 0.1653], ["Sc", "4c", 0, 0.5, 0], ["Ge", "4e", 0, 0, 0.3683], ["C", "2a", 0, 0, 0]], "relaxed_in": "r²SCAN", "starting_structure": "a guess, made by putting other elements into another crystal's structure, and relaxing or resizing it with learned potentials"}, "values": {"sites": {"Gd": {"isomer_shift_mm_per_s": 0.47, "quadrupole_coupling_mm_per_s": -7.24, "Vzz_1e21_V_per_m2": -16.5, "asymmetry": 0.01, "Vzz_axis": "along c (towards a neighbouring C)"}}}, "ground_state": {"method": "r²SCAN", "program": "dft", "energy_above_hull_meV_per_atom": 0, "magnetic_order": "antiferromagnetic"}, "notes_on_the_results": {"notes": ["No hyperfine field is given, since in our tests at Eu and Gd its contact part was 3 to 8 times the whole measured field."]}, "run_times": {"this_property": ["r²SCAN single point with electric field gradients, 2 runs (14 atoms, spin-polarised): 71 s (288 k-points) and 1.7 min (768 k-points) on 16 vCPUs (Intel Xeon)."]}}